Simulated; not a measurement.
{"formula": "PdCu6", "space_group": "R-3m", "property": "optical response and colour of a metal", "method": {"name": "r²SCAN", "program": "dft", "known_error": "In our tests on 21 metals, its reflectance near 633 nm missed the measured one by 4 percentage points in the median, but by 19 to 28 in copper, TiN and AuAl₂, and in an earlier test by 38 in VN."}, "notes": ["The spectrum is that of independent particles, without local fields or spin–orbit coupling. The free electrons' damping isn't calculated, but taken as 0.1 eV. The transitions between bands are smeared by 0.1 eV, and their lifetimes, which would smooth peaks and dips, are left out.", "A reflectance is a flat surface's at normal incidence, and the colour is that of its mirror reflection in daylight. They and ε are means over polarisations. The film is free-standing and has that mean ε, and the sunlight is AM1.5G. The sphere is far smaller than the wavelength, and a value for a range is a mean over photon energy.", "r²SCAN puts the filled d bands of Cu too high, so any transitions from them begin too low, in a true metal by some tenths of an eV.", "The lowest plasmon is taken as the first energy at which ε₁ rises through zero with an ε₂ under 2, or under 5 if that zero is sharp."], "values": {"unscreened_plasma_energy_of_free_electrons_eV": 7.51, "least_unscreened_plasma_energy_over_polarisations_eV": 7.15, "polarisation_of_plasmon_and_onset": "none, as they are those of the mean ε", "lowest_plasmon_eV": null, "interband_onset_eV": null, "reflectance_percent": {"450 nm": 60, "550 nm": 66, "633 nm": 70, "650 nm": 71}, "permittivity_at_633_nm": {"ε1": -12, "ε2": 12}, "interband_ε2": {"0.5 eV": 28, "0.75 eV": 37, "1 eV": 13, "1.25 eV": 11, "1.5 eV": 11, "2 eV": 11, "3 eV": 7.1, "5 eV": 5.2}, "plasmonic_quality_−ε1/ε2_at_633_nm": 0.98, "colour_CIELAB": {"L*": 85, "a*": 0, "b*": 5, "C*": 5}, "sunlight_absorbed_by_an_opaque_piece_percent": 24, "daylight_through_a_10_nm_film_percent": 33, "width_of_hyperbolic_range_eV": 0.0, "absorption_of_a_small_sphere_in_water_um2_per_um3": {"400 to 700 nm": 24, "700 to 1350 nm": 3.2}, "mean_interband_ε2_from_800_to_2500_nm": 20}, "structure": {"cell": {"a": 4.076, "c": 17.572}, "sites": [["Pd", "3a", 0, 0, 0], ["Cu", "6c", 0, 0, 0.1449], ["Cu", "6c", 0, 0, 0.2817], ["Cu", "6c", 0, 0, 0.4284]], "relaxed_in": "r²SCAN", "starting_structure": "a calculated one from the Alexandria database"}, "ground_state": {"method": "r²SCAN", "program": "dft", "energy_above_hull_meV_per_atom": 44, "magnetic_order": "none"}, "notes_on_the_results": {"notes": ["The free electrons' plasma energy is 7.51 eV (7.7 across c and 7.2 along c). The mean ε₁ first rises through zero at 4.79 eV, but with an ε₂ of 4.4 that is too damped to count as a plasmon. With such a loss a zero counts only if its width is under a fifth of its energy, and this one's width is 2.24 eV. The mean ε has no plasmon up to 24 eV.", "Up to 8 eV, the mean ε₂ of the transitions between bands has a local peak of 5.7 at 5.2 eV. It is already over 1 at 0.3 eV, the lowest energy that is looked at, so no onset is given.", "Between 0.5 and 5 eV, a small sphere of it in water absorbs with its most prominent peak at 4.26 eV, where its cross-section for each volume is 85 μm² per μm³ and ε is −1.7 + 4.6i. The sphere's plasmon needs ε₁ near −3.5 and a small ε₂.", "From 5.12 eV to 5.33 eV, ε₁ is negative for one polarisation and positive for another, and that is the widest of several such stretches. But to count as hyperbolic it has to be larger in size than ε₂ in both, and no such range is 0.05 eV wide. Within that stretch it comes nearest at 5.19 eV, where ε is −0.41 + 5.9i across c and 0.36 + 5.5i along c."]}, "run_times": {"this_property": ["r²SCAN single point with independent-particle optics (7 atoms, 864 k-points, 101 bands, k·p interpolation between the k-points): 83 s on 4 vCPUs (AMD EPYC)."]}}